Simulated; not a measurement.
{"formula": "PrOCl", "space_group": "P4/nmm", "property": "phonon spectrum", "method": {"name": "harmonic phonons by finite displacements in r²SCAN", "program": "Our DFT code for the forces and phonopy 4.13 for the interpolation, with our own scripts for the force constants and sums", "known_error": "In our tests of r²SCAN on insulators without moments, the highest optical frequency at Γ, without any longitudinal shift, was typically 1.3% from the measured one (91 crystals) and the entropy at 298 K 1.2% (62), with nine in ten within about 6 and 4%, but one soft polar mode was 30% too low."}, "notes": ["The force constants are from frozen waves at 10 distinct wavevectors, on a superlattice that is at least 16 Å across.", "The LO–TO splitting is from Born charges and ε∞ found by perturbation theory in our DFT code with r²SCAN.", "The optical frequencies at Γ are without the shift of the longitudinal modes.", "The sums over the modes are given whether or not the crystal survives to each temperature, and leave out anharmonicity and thermal expansion.", "The sums also lack the part of the 4f electrons that are held in the core.", "An instability between the calculated wavevectors could be missed, as could a weak one to a uniform strain.", "The Debye temperature is that of a Debye spectrum with the same mean frequency, and can lie far from the usual one, which rests on the sound waves.", "The dispersion's lines are in the reciprocal axes of the conventional cell, and run from Γ up to the wave that doubles the primitive cell. A point with * is interpolated, which is least sure for the lowest branches, and can make a real mode imaginary. At ζ = 0 the longitudinal modes have their shift for that direction.", "Our tests of these vibrations against measurement had no crystal with a partly filled 4f shell in the core.", "The remaining notes are on the crystal's structure and ground state.", "Pr is calculated as trivalent, with its 4f electrons held in the core, so their moment and levels are left out. Its PAW file is pslibrary's, regenerated with an added f projector that was set by agreement with VASP.", "Pr's filled 4f level can really lie above the anions' bands, and narrow the gap greatly.", "The gap in r²SCAN is usually too narrow, unless a real 4f level lies inside it."], "values": {"has_imaginary_modes": false, "highest_frequency_cm-1": 557, "optical_frequencies_at_gamma_cm-1": [110, 110, 122, 122, 159, 178, 178, 186, 214, 344, 344, 362, 471, 471, 479], "highest_longitudinal_frequency_at_gamma_cm-1": 545, "frequencies_at_zone_boundary_cm-1": {"Z": [41, 41, 78, 98, 98, 127, 127, 152, 177, 177, 210, 237, 344, 344, 362, 470, 470, 545], "M": [88, 88, 124, 124, 128, 128, 184, 184, 191, 191, 205, 205, 322, 322, 335, 335, 557, 557], "R": [91, 91, 105, 105, 117, 117, 143, 143, 201, 201, 202, 202, 380, 380, 414, 414, 490, 490], "X": [103, 103, 106, 106, 131, 131, 145, 145, 186, 186, 201, 201, 377, 377, 414, 414, 496, 496], "A": [105, 105, 116, 116, 129, 129, 184, 184, 188, 188, 204, 204, 322, 322, 335, 335, 550, 550]}, "dispersion_cm-1": {"(ζ, 0, 0)": {"ζ = 0": [0, 0, 0, 110, 122, 122, 143, 159, 178, 178, 186, 214, 344, 362, 471, 471, 479, 505], "ζ = 1/8*": [26, 32, 51, 113, 122, 135, 140, 154, 176, 181, 186, 211, 350, 361, 452, 467, 491, 504], "ζ = 1/4*": [54, 61, 92, 119, 120, 134, 147, 161, 169, 183, 185, 207, 360, 367, 425, 455, 497, 502], "ζ = 3/8*": [82, 85, 112, 114, 130, 131, 139, 158, 180, 184, 193, 204, 364, 390, 398, 437, 497, 498], "ζ = 1/2": [103, 103, 106, 106, 131, 131, 145, 145, 186, 186, 201, 201, 377, 377, 414, 414, 496, 496]}, "(ζ, ζ, 0)": {"ζ = 0": [0, 0, 0, 110, 122, 122, 143, 159, 178, 178, 186, 214, 344, 362, 471, 471, 479, 505], "ζ = 1/8*": [37, 42, 71, 106, 130, 137, 146, 150, 177, 180, 185, 210, 341, 359, 443, 455, 499, 513], "ζ = 1/4": [75, 82, 100, 116, 127, 140, 151, 167, 176, 186, 187, 210, 328, 355, 401, 410, 523, 532], "ζ = 3/8*": [93, 94, 113, 114, 127, 136, 167, 180, 187, 194, 197, 207, 321, 344, 352, 357, 547, 550], "ζ = 1/2": [88, 88, 124, 124, 128, 128, 184, 184, 191, 191, 205, 205, 322, 322, 335, 335, 557, 557]}, "(0, 0, ζ)": {"ζ = 0": [0, 0, 0, 110, 110, 122, 122, 178, 178, 186, 214, 224, 344, 344, 362, 471, 471, 545], "ζ = 1/8*": [14, 14, 26, 108, 108, 123, 123, 178, 178, 181, 212, 227, 344, 344, 362, 471, 471, 545], "ζ = 1/4*": [27, 27, 50, 104, 104, 125, 125, 170, 177, 177, 211, 232, 344, 344, 362, 471, 471, 545], "ζ = 3/8*": [37, 37, 70, 100, 100, 126, 126, 158, 177, 177, 210, 236, 344, 344, 362, 470, 470, 545], "ζ = 1/2": [41, 41, 78, 98, 98, 127, 127, 152, 177, 177, 210, 237, 344, 344, 362, 470, 470, 545]}}, "density_of_states": {"bin_width_cm-1": 40, "percent_of_modes": [1, 5, 19, 16, 19, 8, 0, 0, 9, 7, 4, 3, 5, 5]}, "mean_frequency_cm-1": 236, "mean_frequency_by_element_cm-1": {"Pr": 140, "O": 411, "Cl": 158}, "debye_temperature_of_the_mean_frequency_K": 453, "widest_gap_cm-1": 84, "branch_groups": [{"branches": 12, "range_cm-1": [0, 237], "kinetic_energy_percent": {"Cl": 49, "Pr": 49}}, {"branches": 6, "range_cm-1": [321, 557], "kinetic_energy_percent": {"O": 96}}], "zero_point_energy_meV_per_atom": 43.9, "vibrational_free_energy_meV_per_atom": {"50 K": 44, "100 K": 41, "200 K": 26, "298 K": 1, "600 K": -114, "1000 K": -325}, "vibrational_entropy_J_per_K_mol_atoms": {"50 K": 2.4, "100 K": 8.6, "200 K": 19.8, "298 K": 28.0, "600 K": 44.2, "1000 K": 56.7}, "isochoric_heat_capacity_J_per_K_mol_atoms": {"50 K": 5.5, "100 K": 12.6, "200 K": 19.2, "298 K": 21.9, "600 K": 24.1, "1000 K": 24.6}, "isochoric_specific_heat_at_298_K_J_per_g_K": 0.341, "mean_on_site_force_constant_N_per_m": {"Pr": 201, "O": 168, "Cl": 57}, "rms_displacement_along_one_axis_at_298_K_Å": {"Pr": 0.073, "O": 0.081, "Cl": 0.108}, "rms_displacement_along_one_axis_at_0_K_Å": {"Pr": 0.032, "O": 0.054, "Cl": 0.058}, "rms_displacement_by_axis_at_298_K_Å": {"Pr": {"c": 0.077, "perpendicular to c": 0.071}, "O": {"c": 0.091, "perpendicular to c": 0.075}, "Cl": {"c": 0.097, "perpendicular to c": 0.114}}}, "structure": {"origin_choice": 2, "cell": {"a": 4.092, "c": 6.847}, "sites": [["Pr", "2c", 0.25, 0.25, 0.175], ["O", "2a", 0.75, 0.25, 0], ["Cl", "2c", 0.25, 0.25, 0.6284]], "relaxed_in": "r²SCAN", "starting_structure": "a measured one from the Crystallography Open Database"}, "ground_state": {"method": "r²SCAN", "program": "our DFT code", "energy_above_hull_meV_per_atom": 0, "magnetic_order_without_4f_moments": "none"}, "notes_on_the_results": {"notes": ["The zone's boundary is listed only where a wave doubles the cell. The softest mode there has 89% of its kinetic energy on Pr, and moves the atoms mostly perpendicular to c."]}, "run_times": {"this_property": ["Our DFT code, r²SCAN single point, 20 runs: from 10 s (6 atoms, 128 k-points) to 31 s (12 atoms, 64 k-points) on 4 vCPUs (AMD EPYC), summing to 6.4 min.", "Our DFT code, r²SCAN single point, 17 runs (24 atoms, 32 k-points): 13 to 23 s each on 16 vCPUs, summing to 5.0 min.", "Our DFT code, r²SCAN DFPT permittivity and Born charges with their ground state (6 atoms, 72 k-points, 144-point k-mesh for the field's response in a reduced basis, 480-point k-mesh for the sum of the electric susceptibility): 73 s on 4 vCPUs (AMD EPYC).", "phonopy, phonon spectrum and thermal properties from given force constants (6 atoms): 2 s on 4 vCPUs (AMD EPYC).", "phonopy, phonon density of states from given force constants (6 atoms): 2 s on 4 vCPUs (AMD EPYC).", "phonopy, phonon dispersion from given force constants (6 atoms): 3 s on 4 vCPUs (AMD EPYC).", "Together these used 1.8 vCPU-hours."]}}